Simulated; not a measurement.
{"formula": "SrPb2SnBr8", "space_group": "P2/m", "property": "relaxed structure and formation energy", "method": {"name": "r²SCAN+rVV10", "program": "dft"}, "notes": ["A learned potential took the relaxation's first steps, and DFT finished it. No distortion of lower symmetry was looked for, except any that an order of spins or orbitals brings, so the crystal may be unstable against one.", "The values with spin–orbit coupling rest on a further run, with no atom moved. All the others leave it out. In our tests on four compounds of Pb, formation energies lay 0.12 eV per atom below measured enthalpies on average without the coupling, and 0.03 below with it.", "The hull is built from a list of measured and predicted phases of these elements, in the same method. Most of those were relaxed by a learned potential and then loosely by DFT, which in a few left the potential's cell as it was.", "Without spin–orbit coupling, which lowers free atoms of Tl, Pb, Bi and Po, the cohesive energy is too high.", "A label such as Br1 counts that element's sites, in the structure's order.", "Our list of phases has no other structure of this formula, so none was compared.", "Without spin–orbit coupling, the gap in r²SCAN+rVV10 of a halide of Tl or Pb is typically about 10% too narrow.", "With spin–orbit coupling a gap in r²SCAN+rVV10 is usually too narrow, so it needn't be nearer the real one than the gap without."], "structure": {"cell": {"a": 6.804, "b": 8.979, "c": 7.061, "beta": 90.19}, "sites": [["Sr", "1a", 0, 0, 0], ["Pb", "2l", 0.5, 0.2529, 0.5], ["Sn", "1b", 0, 0.5, 0], ["Br", "2m", 0.2473, 0, 0.643], ["Br", "2n", 0.2423, 0.5, 0.6509], ["Br", "4o", 0.2518, 0.2554, 0.1444]], "relaxed_in": "r²SCAN+rVV10", "before_relaxation": {"source": "a calculated one from the Alexandria database", "space_group": "P2/m", "cell": {"a": 6.92, "b": 9.174, "c": 7.241, "beta": 90.23}, "sites": [["Sr", "1a", 0, 0, 0], ["Pb", "2l", 0.5, 0.253, 0.5], ["Sn", "1b", 0, 0.5, 0], ["Br", "2m", 0.2631, 0, 0.6573], ["Br", "2n", 0.2572, 0.5, 0.6641], ["Br", "4o", 0.2362, 0.2551, 0.1582]]}}, "values": {"formation_energy_eV_per_atom": -1.29, "energy_above_hull_meV_per_atom": 51, "cohesive_energy_eV_per_atom": 3.25, "band_gap_eV": 2.58, "gap_is_direct": false, "least_direct_gap_eV": 2.9, "density_g_per_cm3": 4.85, "volume_Å3_per_atom": 35.95, "magnetic_order": "none", "formation_energy_with_spin_orbit_eV_per_atom": -1.238, "band_gap_with_spin_orbit_eV": 2.09, "least_direct_gap_with_spin_orbit_eV": 2.41, "dimensions_of_bonding": 3, "is_polar": false, "nearest_neighbours_Å": {"Sn–Br": 2.96, "Pb–Br": 3.02, "Sr–Br": 3.04}, "neighbours": {"Sr": "6 Br at 3.04 Å [SrBr₆ octahedron, angles 82 to 98°]", "Pb": "6 Br at 3.02 Å [PbBr₆ octahedron, angles 83 to 96°]", "Sn": "6 Br (4 at 2.96 and 2 at 2.97 Å) [SnBr₆ octahedron, angles 84 to 96°]", "Br1": "2 Pb at 3.02 Å and 1 Sr at 3.04 Å", "Br2": "1 Sn at 2.97 Å and 2 Pb at 3.02 Å", "Br3": "1 Sn at 2.96 Å, 1 Pb at 3.02 Å and 1 Sr at 3.04 Å"}, "lowest_mixture_of_other_formulas": [{"formula": "PbBr2", "space_group": "Pnma", "share_of_atoms": 0.5, "formation_energy_eV_per_atom": -1.055, "structure_is_from": "the Materials Project"}, {"formula": "SnBr2", "space_group": "Pnma", "share_of_atoms": 0.25, "formation_energy_eV_per_atom": -0.832, "structure_is_from": "the Materials Project"}, {"formula": "SrBr2", "space_group": "P4/n", "share_of_atoms": 0.25, "formation_energy_eV_per_atom": -2.424, "structure_is_from": "the Materials Project"}], "energy_above_that_mixture_meV_per_atom": 51}, "notes_on_the_results": {"notes": ["Through its 6 Br, Sr shares edges with 2 Sn, and corners with 8 Pb. Through its 6 Br, Pb shares edges with 2 Pb, and corners with 4 Sr and 4 Sn. Through its 6 Br, Sn shares edges with 2 Sr, and corners with 8 Pb.", "The formation energy is relative to fcc Sr (ferromagnetic in r²SCAN+rVV10, unlike the real metal; the moments lower that metal by about 8 meV per Sr atom), fcc Pb, grey Sn and solid Br₂.", "No moments survive from a start with parallel spins.", "The band gap is indirect, from the zone-boundary point k = (0, 0.5, 0) to a point near k = (0.18, 0, −0.04). The least direct gap lies at a point near k = (0.08, 0, −0.04). Here k is in the reciprocal axes of the conventional cell."], "on_the_method": {"known_error": "On compounds with a large volume per atom in our tests, it missed measured formation enthalpies by 0.06 eV per atom and volumes by 1.7% on average. Its competing phases and elements may have used any of our builds. Put on one zero, their energies agreed within 0.13 meV per atom in nine of ten, but about one magnetic run in fifty ended in another state."}}, "run_times": {"relaxation_and_ground_state": ["The learned potential PET-MAD, first guess at the structure, which DFT may not use (12 atoms): 9 s on 4 vCPUs (AMD EPYC).", "r²SCAN+rVV10 single point, 2 runs (12 atoms): 7 s (16 k-points) and 14 s (24 k-points, spin-polarised) on 4 vCPUs (Intel Xeon).", "r²SCAN+rVV10 relaxation, 2 runs (12 atoms): 7 s (24 k-points, 6 steps) and 7 s (96 k-points, 2 steps) on 16 vCPUs.", "r²SCAN+rVV10 single point with band energies, 2 runs (12 atoms, 24 k-points): 6 s (bands at 30 k-points) and 20 s (bands at 72 k-points) on 16 vCPUs (Intel Xeon).", "r²SCAN+rVV10 single point with band energies, 2 runs (12 atoms, 24 k-points): 9 s (bands at 10 k-points) and 11 s (bands at 20 k-points) on 4 vCPUs (Intel Xeon).", "r²SCAN+rVV10+SOC single point with band energies, 2 runs (12 atoms, 16 k-points): 15 s (bands at 15 k-points) and 15 s (with a search for the band edges over many further k-points) on 16 vCPUs (Intel Xeon).", "Together these used 22 vCPU-minutes."]}}